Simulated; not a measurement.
{"formula": "Ca3Cu2O5", "space_group": "Immm", "property": "relaxed structure and formation energy", "method": {"name": "r²SCAN", "program": "dft", "known_error": "On oxides and halides in our tests, it missed measured formation enthalpies by 0.07 eV per atom and volumes by 1% on average. Its competing phases and elements may have used any of our builds. Put on one zero, their energies agreed within 0.13 meV per atom in nine of ten, but about one magnetic run in fifty ended in another state."}, "notes": ["A learned potential took the relaxation's first steps, and DFT finished it. No distortion of lower symmetry was looked for, except any that an order of spins or orbitals brings, so the crystal may be unstable against one.", "The hull is built from a list of measured and predicted phases of these elements, in the same method. Most of those were relaxed by a learned potential and then loosely by DFT, which in a few left the potential's cell as it was.", "In our tests the cohesive energies of 22 transition metals missed by 0.4 eV per atom on average, and a compound carries its elements' errors in proportion.", "A label such as Ca1 counts that element's sites, in the structure's order.", "The formation energy is relative to fcc Ca, fcc Cu and O₂ molecules.", "Our list of phases has no other structure of this formula, so none was compared.", "Its gap is called direct or indirect in the zone of the magnetic cell, which is twice as large as the crystal's primitive cell and folds its bands.", "r²SCAN can choose the wrong magnetic order, or give one to a crystal that really has none."], "caution": "Some of these results are doubtful; see the notes after them.", "values": {"formation_energy_eV_per_atom": -2.252, "energy_above_hull_meV_per_atom": 4, "cohesive_energy_eV_per_atom": 5.08, "band_gap_eV": 0.95, "gap_is_direct": false, "least_direct_gap_eV": 1.3, "density_g_per_cm3": 4.49, "volume_Å3_per_atom": 12.1, "magnetic_order": "antiferromagnetic", "kind_of_order_is_decided_in_this_method": true, "net_moment_μB_per_formula_unit": 0.0, "dimensions_of_bonding": 3, "is_polar": false, "nearest_neighbours_Å": {"Cu–O": 1.9, "Ca–O": 2.31}, "neighbours": {"Ca1": "8 O at 2.49 Å [CaO₈ cube]", "Ca2": "7 O (1 at 2.31, 2 at 2.43 and 4 at 2.49 Å)", "Cu": "4 O (2 at 1.90, 1 at 1.93 and 1 at 1.94 Å) [CuO₄ square]", "O1": "2 Cu at 1.93 Å (180° apart) and 4 Ca at 2.49 Å", "O2": "1 Cu at 1.94 Å and 5 Ca (1 at 2.31 and 4 at 2.49 Å)", "O3": "2 Cu at 1.90 Å (178° apart) and 4 Ca (2 at 2.43 and 2 at 2.49 Å)"}, "shortest_distances_of_other_pairs_Å": {"Ca–Cu": 3.07, "Ca–Ca": 3.21, "Cu–Cu": 3.21}, "lowest_mixture_of_other_formulas": [{"formula": "Ca2CuO3", "space_group": "Immm", "share_of_atoms": 0.84, "formation_energy_eV_per_atom": -2.418, "structure_is_from": "the Materials Project"}, {"formula": "CaCu3O4", "space_group": "Pm-3n", "share_of_atoms": 0.16, "formation_energy_eV_per_atom": -1.402, "structure_is_from": "the Materials Project"}], "energy_above_that_mixture_meV_per_atom": 4}, "structure": {"cell": {"a": 3.215, "b": 3.801, "c": 19.801}, "sites": [["Ca", "2a", 0, 0, 0], ["Ca", "4i", 0, 0, 0.188], ["Cu", "4i", 0, 0, 0.4024], ["O", "2c", 0.5, 0.5, 0], ["O", "4i", 0, 0, 0.3046], ["O", "4j", 0.5, 0, 0.0961]], "relaxed_in": "r²SCAN", "before_relaxation": {"source": "a calculated one, made by putting other elements into a structure from the Materials Project or the Crystallography Open Database and relaxing it with the learned potential PET-OMat", "space_group": "Immm", "cell": {"a": 3.257, "b": 3.843, "c": 19.94}, "sites": [["Ca", "2a", 0, 0, 0], ["Ca", "4i", 0, 0, 0.1879], ["Cu", "4i", 0, 0, 0.4023], ["O", "2c", 0.5, 0.5, 0], ["O", "4i", 0, 0, 0.3044], ["O", "4j", 0.5, 0, 0.0966]]}}, "notes_on_the_results": {"notes": ["Through its 8 O, Ca1 shares faces with 2 Ca, edges with 4 Ca and 8 Cu, and corners with 8 Ca. Through its 7 O, Ca2 shares faces with 2 Ca, edges with 7 Ca and 4 Cu, and corners with 6 Ca and 1 Cu. Through its 4 O, Cu shares edges with 8 Ca, and corners with 1 Ca and 3 Cu (Cu–O–Cu 178 to 180°).", "The relaxed crystal is itself among the listed phases, one from OQMD.", "Without a U, the gap in r²SCAN of a compound with moments on an open d shell can be several times too narrow."]}, "run_times": {"relaxation_and_ground_state": ["The learned potential PET-MAD, first guess at the structure, which DFT may not use (10 atoms): 13 s on 4 vCPUs (AMD EPYC).", "r²SCAN single point, 9 runs (10 atoms): from 14 s (240 k-points, light settings) to 43 s (240 k-points, spin-polarised, light settings) on 4 vCPUs (AMD EPYC), summing to 3.9 min.", "r²SCAN single point, 11 runs (spin-polarised): from 9 s (20 atoms, 128 k-points, light settings) to 41 s (40 atoms, 100 k-points, light settings) on 16 vCPUs (AMD EPYC), summing to 2.9 min.", "r²SCAN relaxation (10 atoms, 320 k-points, spin-polarised, 5 steps): 14 s on 16 vCPUs (AMD EPYC).", "r²SCAN single point (10 atoms, 80 k-points, spin-polarised): 14 s on 4 vCPUs (AMD EPYC).", "r²SCAN relaxation (10 atoms, 320 k-points, spin-polarised, 6 steps): 17 s on 16 vCPUs (AMD EPYC).", "r²SCAN single point with band energies, 3 runs (20 atoms, 160 k-points, spin-polarised): from 28 s (bands at 110 k-points) to 71 s (bands at 212 k-points) on 16 vCPUs (AMD EPYC), summing to 2.2 min.", "Together these used 1.8 vCPU-hours."]}}